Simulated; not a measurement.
{"formula": "NaCeP2Se6", "space_group": "P2_1/c", "property": "relaxed structure and ground state", "method": {"name": "BEEF-vdW", "program": "VASP 6.6.1", "in_general": "The crystal is relaxed with density functional theory in VASP, a plane-wave PAW code, using BEEF-vdW, a nonlocal van der Waals functional that was trained on molecules, solids and surfaces, with spin. DFT starts from a learned potential's guess (PET-MAD or PET-OMat) where that lies near the starting structure, and from the starting structure too where the guess goes far. A few collinear magnetic orders are tried wherever a moment survives, and the relaxation keeps the starting symmetry unless such an order lowers it. All this is at 0 K, for perfectly ordered crystals, without zero-point energy, spin–orbit coupling or a Hubbard U. VASP gives the energies, forces and stresses, and our own optimiser moves the atoms and the cell, with the stress corrected for the finite cutoff."}, "notes": ["Ce's 4f electrons are in the valence. Functionals often place such levels poorly, and we haven't tested BEEF-vdW on them."], "caution": "Some of these results are doubtful; see the notes after them.", "values": {"volume_Å3_per_atom": 26.85, "density_g_per_cm3": 4.32, "formation_energy_eV_per_atom": -0.783, "band_gap_eV": 0.45, "least_direct_gap_eV": 0.45, "magnetic_order": "ferromagnetic", "net_spin_moment_μB_per_formula_unit": 1.0, "largest_atomic_spin_moment_μB": 1.02}, "structure": {"cell": {"a": 12.502, "b": 7.814, "c": 11.897, "beta": 112.46}, "sites": [["Na", "4e", 0.1477, 0.1107, 0.3703], ["Ce", "4e", 0.3448, 0.6073, 0.5866], ["P", "4e", 0.1954, 0.6132, 0.2423], ["P", "4e", 0.3198, 0.0979, 0.7447], ["Se", "4e", 0.088, 0.5038, 0.3328], ["Se", "4e", 0.1185, 0.7028, 0.0522], ["Se", "4e", 0.2078, 0.2078, 0.1216], ["Se", "4e", 0.3103, 0.6809, 0.8512], ["Se", "4e", 0.4061, 0.1937, 0.934], ["Se", "4e", 0.4488, 0.5271, 0.1828]], "relaxed_in": "BEEF-vdW", "starting_structure": "a measured one from the Crystallography Open Database", "before_relaxation": {"space_group": "P2_1/c", "cell": {"a": 12.142, "b": 7.698, "c": 11.74, "beta": 111.55}, "sites": [["Na", "4e", 0.1402, 0.1071, 0.3767], ["Ce", "4e", 0.3431, 0.6059, 0.5885], ["P", "4e", 0.1934, 0.6123, 0.249], ["P", "4e", 0.3186, 0.0991, 0.7478], ["Se", "4e", 0.0863, 0.5017, 0.3432], ["Se", "4e", 0.1132, 0.7015, 0.0594], ["Se", "4e", 0.2031, 0.2074, 0.1269], ["Se", "4e", 0.3101, 0.6794, 0.8541], ["Se", "4e", 0.4062, 0.1951, 0.9365], ["Se", "4e", 0.4485, 0.5257, 0.182]]}}, "measured": ["Measured at an unlisted temperature: a = 12.142 Å, b = 7.698 Å, c = 11.740 Å and β = 111.55° (Aitken et al., Inorganic Chemistry, 2001; COD 4317421). The relaxed volume is 5.2% larger. In the measured cell, the relaxed fractional coordinates put every atom within 0.14 Å of its measured place."], "notes_on_the_results": {"notes": ["Relaxed NaCeP₂Se₆: space group P2_1/c, 40 atoms in the primitive cell, 26.85 Å³ per atom, 4.32 g/cm³", "Neighbours: Na has 7 Se at 3.12 to 3.40 Å [1 more Se at 3.85 Å]. Ce has 9 Se at 3.08 to 3.56 Å. P1 and P2 have 3 Se at 2.19 to 2.24 Å and 1 P at 2.26 Å. Se1 has 1 P at 2.19 Å, 2 Na at 3.13 and 3.15 Å and 1 Ce at 3.56 Å. Se2 has 1 P at 2.21 Å, 1 Ce at 3.08 Å and 1 Na at 3.38 Å. Se3 has 1 P at 2.20 Å, 1 Ce at 3.12 Å and 2 Na at 3.13 and 3.40 Å. Se4 and Se5 have 1 P at 2.22 Å, 1 Na at 3.12 to 3.39 Å and 2 Ce at 3.14 to 3.39 Å. Se6 has 1 P at 2.24 Å and 2 Ce at 3.14 and 3.17 Å. The shortest Ce–P distance is 3.79 Å and Na–P 3.81 Å.", "Formation energy: −0.783 eV per atom, from bcc Na (space group Im-3m), fcc Ce (space group Fm-3m), black P (space group Cmce; measured enthalpies usually start from red P or else from white P, which lies higher) and trigonal Se (space group P3_121).", "Magnetism: undecided, since the lowest states are too close to rank with confidence. One has opposed spins and no net moment, and the results here are for another, which is ferromagnetic, with a net moment of 1.00 μB per formula unit (μ₀M = 0.043 T). The pairs that Se bridges at over 140° are Ce–Se–Ce at 6.35 Å (154°). The moments within atomic spheres, whose radii are about 0.4 of each atom's shortest bond and so grow with it, are Ce 1.02 μB.", "This is the lowest state found from nine collinear starts. On the structure relaxed from parallel spins, rougher runs with fewer k-points give the states these energies in meV per Ce, by the share of Ce–Ce pairs that are opposed: none at 5.31 Å, none at 5.82 Å, none at 6.35 Å and all at 8.24 Å, −0.2; all at 5.31 Å, none at 5.82 Å, all at 6.35 Å and none at 8.24 Å, −0.1; parallel, 0; none at 5.31 Å, half at 5.82 Å, half at 6.35 Å and none at 8.24 Å, +0.1. The differences below zero are too small for those runs to tell, and weren't followed up. The list leaves out further states, from +0.1 up.", "Band gap (BEEF-vdW): 0.45 eV, direct, at the zone-boundary point k = (0.5, 0, 0). Both edges belong to the majority spin. The conduction bands are as low at Γ, to within 0.01 eV. Here k is in the reciprocal axes of the conventional cell."]}, "run_times": {"this_calculation": ["The learned potential PET-MAD, first guess at the structure, which DFT may not use (40 atoms): 13 s on 4 vCPUs (Intel Xeon).", "VASP, BEEF-vdW single point, 15 runs: from 3.0 min (40 atoms, 12 k-points, light settings) to 1.7 h (80 atoms, 6 k-points, spin-polarised, light settings) on 32 vCPUs, summing to 5.8 h.", "The learned potential PET-OMat, finite-difference Hessian to precondition DFT's relaxation (40 atoms): 15 s on 4 vCPUs (AMD EPYC).", "VASP, BEEF-vdW relaxation (40 atoms, 12 k-points, spin-polarised, 5 steps): 52 min on 32 vCPUs (AMD EPYC).", "VASP, BEEF-vdW single point with band energies (40 atoms, 24 k-points, bands at 88 k-points, spin-polarised): 57 min on 32 vCPUs (Intel Xeon).", "Together these used 243 vCPU-hours."]}}